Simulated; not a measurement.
{"material": "amorphous SiO₂/largely crystalline HfO₂ with an oxide layer of 75% Ga and 25% Al", "family": "dipole layers between amorphous silica and largely crystalline hafnia", "design": {"dopant": "Al", "codopant": "Ga", "share": 75}, "added_cations_1e14_per_cm2": {"Al": 1.81, "Ga": 5.44}, "method": "Learned potentials made this structure. NEP89 quenched the two films, and PET-MAD relaxed them, and then, with every mass set to 25 u, melted the middle of the stack at 5000 K, held it at 3200 K for 4.5 ps, cooled it to 1400 K in 9 ps and then to 100 K, and relaxed it. r²SCAN at 500 eV (PAW, Γ point, dipole correction) then relaxed it for up to 12 steps, towards 0.12 eV/Å. Atoms tagged 0 stayed where the potentials put them, and those tagged 2 moved as one body. The undoped stacks' and crystalline oxides' values were calculated beforehand in the DFT code, with the same PAW files. A threshold shift is the vacuum step of a blank, which is the same stack with a layer of HfO₂, less this stack's.", "check_against_measurements": "This method missed its check: for six elements, differences between mean shifts were 0.32 V off, where 0.25 was allowed and predicting no change gives 0.44. That supports a large change's direction, and not its size. The other quantities are unchecked. Measured with Al alone, in other stacks: +40 mV for each 10¹⁴/cm² (Suarez-Segovia et al., IEEE Electron Device Letters), and +0.12 V for 0.56 nm of its oxide (Zheng et al., IEEE Transactions on Electron Devices, 2022). No measured shift was compared for Ga.", "limits": "There is no silicon channel, gate metal or fixed charge, and the layer was put at the interface by hand. The potentials have no explicit long-range electrostatics. PET-MAD's energies favour large dipoles more than r²SCAN's do, so it probably exaggerates differences between layers. The slab's free faces can set its gap. The melt's height is fixed by an assumed volume for each oxide, which the added thickness mostly repeats.", "note": "This is one small glass. Its step scatters from glass to glass by 0.6 to 1.2 V, depending on the layer, so only the mean of many is a prediction. A state's shares are as the DFT code divides it among the atoms, and another division would give other shares.", "zero_of_the_shifts": "The blank only adds HfO₂ to HfO₂, which should shift nothing, yet its vacuum step lies 0.26 ± 0.05 V from that of the stack with no layer, for an unknown cause. So the zero of these shifts is unsure by about that much, and those from the blank were mostly more negative than the measured ones.", "threshold_shift_of_all_cells_V": {"mean": 0.098, "standard_error": 0.073, "cells": 128, "mean_from_the_stack_with_no_layer": 0.363}, "r2SCAN": {"vacuum_step_hafnia_less_silica_eV": -2.312, "slab_gap_eV": 3.085, "highest_filled_state_shares": {"Si": 0.02, "O": 0.96, "Hf": 0.0, "Ga": 0.02, "Al": 0.0}, "lowest_empty_state_shares": {"Si": 0.0, "O": 0.4, "Hf": 0.6, "Ga": 0.01, "Al": 0.0}, "threshold_shift_V": 0.38, "largest_force_left_eV_per_angstrom": 0.259, "dopants": {"Al": {"effective_coordination_number": 3.97, "oxygen_bond_angstrom": 1.779, "share_of_its_oxygens_on_Si": 0.38, "share_of_its_oxygens_on_Hf": 0.88}, "Ga": {"effective_coordination_number": 4.14, "oxygen_bond_angstrom": 1.878, "share_of_its_oxygens_on_Si": 0.24, "share_of_its_oxygens_on_Hf": 0.71}}, "Si_O_Si_bridges": 42, "oxygens_on_one_Si": 13, "O_O_bonds": 0}, "structure_from_the_learned_potentials": {"cell_angstrom": [10.5, 10.5, 28.0], "elements": "Si O O O O Si Si O O O Si O Si O O Si Si O Si Si O O O O O O O Si O O Si O O O O O O O Si O Si Si O O Si O Si O O O O Si O O O O Si O O O Si O O Si O O Si O O Si Si Si O Hf Hf O O O O O O O O Hf O Hf O O O O O Hf O Hf O Hf O O O O O Hf Hf O O Hf Hf O O O O O Hf Hf O O O O Hf Hf O O O O Hf Hf O O O O Hf Hf O O Hf Hf O Hf Hf O O O Hf O O O O Ga Ga Ga O Ga O O O O Ga O O Al O Al O Ga", "tags": "00000101101101110010101010110010110000110110010101101101111000011010010022122212111111222121212112212111221211122211112212211211122222211221221111111111111111111111", "positions_angstrom": [[2.89, 8.423, 5.631], [7.888, 6.806, 5.979], [8.286, 2.009, 6.958], [9.665, 8.575, 5.483], [4.387, 8.602, 5.056], [9.239, 3.78, 14.177], [6.776, 9.222, 8.513], [4.171, 3.358, 9.722], [10.372, 6.056, 10.306], [8.072, 8.752, 7.649], [9.115, 1.03, 12.513], [5.952, 4.225, 12.392], [1.938, 3.24, 6.698], [7.025, 10.476, 9.49], [4.229, 6.836, 13.496], [9.298, 4.982, 9.651], [1.843, 8.073, 8.172], [3.144, 2.26, 6.218], [4.841, 8.462, 13.833], [1.388, 6.0, 6.173], [6.418, 2.236, 10.317], [4.971, 0.527, 5.466], [9.06, 2.425, 13.31], [1.742, 9.541, 5.274], [10.024, 3.55, 9.511], [8.966, 5.626, 8.168], [8.154, 4.615, 10.725], [7.341, 5.037, 12.09], [0.643, 9.047, 7.631], [0.4, 2.81, 6.394], [0.102, 2.082, 9.896], [2.182, 4.626, 5.935], [4.6, 6.507, 10.85], [8.198, 4.835, 13.463], [7.006, 9.18, 5.221], [5.868, 2.868, 5.91], [1.496, 6.551, 7.704], [10.315, 5.756, 5.875], [1.422, 6.426, 10.473], [7.101, 6.581, 11.746], [8.16, 8.385, 6.054], [6.5, 0.716, 10.869], [7.624, 0.63, 12.026], [10.125, 0.452, 6.003], [8.85, 5.644, 6.544], [1.657, 2.383, 10.43], [0.329, 9.528, 6.093], [1.893, 7.822, 9.756], [4.987, 1.571, 7.97], [9.967, 1.258, 11.126], [1.855, 6.747, 12.014], [9.874, 1.693, 6.975], [10.16, 1.189, 17.083], [5.028, 0.426, 11.42], [2.157, 7.042, 5.196], [6.324, 8.083, 9.638], [5.886, 7.461, 11.105], [2.352, 5.051, 10.37], [5.72, 9.977, 14.23], [5.635, 9.435, 7.386], [4.702, 1.822, 6.377], [6.578, 3.609, 8.272], [3.113, 8.473, 7.248], [10.028, 9.205, 14.597], [9.017, 3.536, 15.76], [1.97, 3.516, 8.283], [2.582, 3.541, 9.744], [10.328, 1.296, 8.46], [8.047, 4.34, 6.08], [5.512, 2.685, 9.087], [7.188, 3.207, 6.802], [5.518, 9.542, 5.772], [3.528, 2.295, 21.117], [0.027, 0.825, 22.51], [1.814, 7.644, 17.228], [7.024, 2.295, 21.121], [5.273, 4.782, 22.886], [5.279, 7.224, 22.937], [6.601, 9.513, 17.119], [5.28, 10.032, 22.883], [8.893, 4.018, 19.173], [2.341, 1.551, 17.001], [5.3, 6.22, 19.146], [0.946, 6.321, 13.787], [9.62, 10.354, 13.508], [0.034, 5.409, 18.855], [0.025, 4.823, 20.929], [0.022, 7.546, 21.124], [0.033, 10.074, 20.925], [8.625, 9.237, 19.121], [1.78, 10.029, 22.88], [3.881, 5.833, 15.233], [3.525, 4.824, 20.931], [3.526, 0.407, 18.417], [0.026, 2.298, 21.123], [7.205, 5.516, 18.919], [1.913, 6.33, 18.956], [3.526, 7.544, 21.127], [8.774, 4.782, 22.885], [8.896, 6.58, 19.228], [7.03, 7.542, 21.118], [10.403, 0.178, 18.877], [5.298, 7.908, 17.57], [3.781, 3.712, 18.162], [1.78, 1.971, 22.933], [3.528, 0.825, 22.508], [8.771, 2.666, 17.568], [8.772, 7.227, 22.944], [2.548, 4.126, 15.776], [7.168, 1.479, 17.224], [8.706, 1.305, 19.226], [3.532, 10.069, 20.926], [7.026, 6.076, 22.514], [8.774, 3.412, 21.412], [5.458, 9.007, 19.293], [2.02, 6.883, 15.328], [3.714, 6.454, 17.201], [0.165, 4.546, 13.932], [7.025, 0.827, 22.512], [8.775, 8.662, 21.409], [5.231, 1.296, 19.157], [1.773, 4.779, 22.885], [8.78, 10.035, 22.877], [0.438, 8.894, 18.08], [5.483, 2.803, 16.865], [1.775, 8.66, 21.409], [6.845, 3.937, 17.784], [3.3, 9.009, 17.698], [2.899, 4.81, 13.366], [5.274, 1.976, 22.939], [5.275, 3.415, 21.412], [5.279, 8.66, 21.41], [1.77, 7.221, 22.939], [7.026, 10.072, 20.928], [0.021, 6.075, 22.515], [6.892, 0.133, 18.88], [1.757, 0.702, 19.312], [1.777, 3.413, 21.409], [3.523, 6.074, 22.516], [5.182, 4.294, 15.376], [8.774, 1.975, 22.939], [7.027, 4.82, 20.93], [8.916, 7.993, 17.531], [0.836, 3.726, 18.187], [3.977, 2.184, 13.547], [1.161, 1.91, 14.323], [5.65, 8.479, 12.342], [4.351, 0.385, 13.109], [6.196, 0.285, 15.77], [2.419, 3.152, 14.159], [8.947, 8.933, 15.779], [5.554, 3.194, 13.824], [3.463, 9.352, 13.563], [4.657, 0.945, 16.68], [6.367, 2.098, 15.033], [0.908, 9.622, 15.39], [3.633, 5.454, 18.913], [10.214, 7.788, 13.816], [10.432, 6.573, 17.15], [3.584, 5.937, 12.118], [7.132, 6.927, 17.418], [2.259, 3.28, 17.28], [5.01, 7.776, 15.445], [1.056, 0.906, 15.805]]}, "structure_after_r2SCAN": {"cell_angstrom": [10.5, 10.5, 28.0], "elements": "Si O O O O Si Si O O O Si O Si O O Si Si O Si Si O O O O O O O Si O O Si O O O O O O O Si O Si Si O O Si O Si O O O O Si O O O O Si O O O Si O O Si O O Si O O Si Si Si O Hf Hf O O O O O O O O Hf O Hf O O O O O Hf O Hf O Hf O O O O O Hf Hf O O Hf Hf O O O O O Hf Hf O O O O Hf Hf O O O O Hf Hf O O O O Hf Hf O O Hf Hf O Hf Hf O O O Hf O O O O Ga Ga Ga O Ga O O O O Ga O O Al O Al O Ga", "tags": "00000101101101110010101010110010110000110110010101101101111000011010010022122212111111222121212112212111221211122211112212211211122222211221221111111111111111111111", "positions_angstrom": [[2.89, 8.423, 5.631], [7.888, 6.806, 5.979], [8.286, 2.009, 6.958], [9.665, 8.575, 5.483], [4.387, 8.602, 5.056], [9.249, 3.909, 13.995], [6.776, 9.222, 8.513], [4.19, 3.358, 9.729], [10.374, 6.082, 10.301], [8.072, 8.752, 7.649], [9.106, 1.13, 12.419], [5.909, 4.317, 12.273], [1.938, 3.24, 6.698], [7.02, 10.445, 9.519], [4.283, 6.917, 13.324], [9.313, 5.004, 9.632], [1.843, 8.073, 8.172], [3.144, 2.26, 6.218], [4.847, 8.562, 13.619], [1.388, 6.0, 6.173], [6.482, 2.246, 10.292], [4.971, 0.527, 5.466], [9.004, 2.531, 13.199], [1.742, 9.541, 5.274], [10.061, 3.594, 9.47], [8.966, 5.626, 8.168], [8.154, 4.643, 10.683], [7.31, 5.107, 12.002], [0.643, 9.047, 7.631], [0.4, 2.81, 6.394], [0.123, 2.126, 9.848], [2.182, 4.626, 5.935], [4.595, 6.502, 10.714], [8.159, 4.959, 13.384], [7.006, 9.18, 5.221], [5.868, 2.868, 5.91], [1.496, 6.551, 7.704], [10.315, 5.756, 5.875], [1.426, 6.44, 10.427], [7.088, 6.649, 11.666], [8.16, 8.385, 6.054], [6.499, 0.729, 10.861], [7.619, 0.629, 12.029], [10.125, 0.452, 6.003], [8.85, 5.644, 6.544], [1.666, 2.398, 10.424], [0.329, 9.528, 6.093], [1.908, 7.843, 9.746], [4.987, 1.571, 7.97], [9.918, 1.333, 11.038], [1.883, 6.805, 11.947], [9.874, 1.693, 6.975], [10.369, 1.554, 16.948], [4.986, 0.538, 11.337], [2.157, 7.042, 5.196], [6.322, 8.029, 9.522], [5.865, 7.469, 10.974], [2.361, 5.063, 10.355], [5.707, 10.076, 14.014], [5.635, 9.435, 7.386], [4.702, 1.822, 6.377], [6.578, 3.609, 8.272], [3.113, 8.473, 7.248], [10.203, 9.416, 14.443], [9.124, 3.754, 15.59], [1.97, 3.516, 8.283], [2.601, 3.544, 9.734], [10.328, 1.296, 8.46], [8.047, 4.34, 6.08], [5.527, 2.677, 9.086], [7.188, 3.207, 6.802], [5.518, 9.542, 5.772], [3.539, 2.777, 20.81], [0.038, 1.306, 22.203], [1.803, 8.002, 16.871], [7.034, 2.776, 20.814], [5.284, 5.264, 22.58], [5.289, 7.705, 22.63], [6.822, 9.601, 16.874], [5.29, 10.513, 22.576], [9.038, 4.31, 18.811], [2.586, 1.855, 16.985], [5.38, 6.601, 18.844], [0.934, 6.415, 13.662], [9.829, 10.54, 13.357], [0.128, 5.756, 18.546], [0.035, 5.304, 20.623], [0.033, 8.028, 20.817], [0.044, 10.555, 20.618], [8.605, 9.505, 18.879], [1.791, 10.51, 22.574], [3.902, 5.959, 15.077], [3.536, 5.305, 20.624], [3.708, 0.47, 18.276], [0.036, 2.779, 20.816], [7.248, 5.747, 18.547], [1.918, 6.811, 18.669], [3.537, 8.025, 20.82], [8.784, 5.264, 22.578], [8.911, 6.845, 18.922], [7.041, 8.024, 20.811], [10.374, 0.312, 18.574], [5.316, 8.139, 17.268], [4.054, 4.085, 17.968], [1.791, 2.452, 22.626], [3.539, 1.306, 22.201], [8.766, 2.875, 17.341], [8.783, 7.708, 22.638], [2.411, 4.345, 15.755], [7.285, 1.608, 16.912], [8.716, 1.554, 18.971], [3.543, 10.55, 20.619], [7.037, 6.558, 22.207], [8.785, 3.894, 21.105], [5.326, 9.494, 18.952], [2.086, 7.052, 15.085], [3.732, 6.693, 16.967], [0.18, 4.607, 13.648], [7.036, 1.308, 22.205], [8.786, 9.144, 21.102], [5.342, 1.748, 18.791], [1.784, 5.26, 22.578], [8.791, 10.517, 22.57], [0.282, 9.026, 17.768], [5.484, 2.87, 16.758], [1.786, 9.141, 21.102], [6.921, 4.065, 17.529], [3.371, 9.201, 17.304], [2.923, 4.914, 13.306], [5.284, 2.457, 22.633], [5.286, 3.896, 21.105], [5.29, 9.142, 21.104], [1.78, 7.703, 22.632], [7.037, 10.554, 20.622], [0.032, 6.556, 22.208], [6.944, 0.419, 18.554], [1.82, 0.318, 18.925], [1.787, 3.894, 21.103], [3.534, 6.556, 22.21], [5.08, 4.339, 15.23], [8.785, 2.457, 22.632], [7.038, 5.302, 20.623], [8.844, 8.23, 17.232], [1.436, 4.1, 18.687], [3.911, 2.287, 13.456], [1.218, 2.013, 14.25], [5.623, 8.574, 12.125], [4.267, 0.499, 13.0], [6.316, 0.39, 15.491], [2.398, 3.322, 14.126], [9.042, 9.253, 15.545], [5.497, 3.273, 13.684], [3.44, 9.424, 13.409], [4.818, 0.891, 16.515], [6.374, 2.201, 14.841], [1.073, 9.784, 15.332], [3.643, 5.834, 18.67], [10.337, 7.984, 13.697], [10.413, 6.746, 16.785], [3.594, 5.974, 12.002], [7.147, 7.055, 17.034], [2.456, 3.572, 17.335], [5.082, 7.904, 15.221], [1.289, 1.114, 15.775]]}, "run_times": ["melt and quench of 2 cells with the learned potential PET-MAD, 64 runs (164 atoms): 2,758 to 4,999 s each on 4 vCPUs (AMD EPYC, Intel Xeon).", "r²SCAN relaxation, 128 runs (164 atoms): 114 to 558 s each on 16 vCPUs (AMD EPYC, Intel Xeon).", "HSE06 single point, 4 runs (164 atoms): 427 to 525 s each on 16 vCPUs (AMD EPYC)."]}